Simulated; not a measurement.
{"material": "PtBi₂ on SiGe(110)", "family": "metallic compounds on silicon and germanium", "design": {"semiconductor": "SiGe", "face": "(110)", "contact": "PtBi2"}, "name": "PtBi₂ on SiGe(110)", "semiconductor": "SiGe", "semiconductor_face": "(110)", "contact": "PtBi2", "contact_structure": "relaxed from COD 9012345", "contact_space_group": "Pa-3", "spin": "none, so any magnetic order is left out", "terminating_element": null, "segregated_element": null, "method": "Periodic cells of alternating semiconductor and contact, each with two interfaces and its own orientation of the contact, which takes the strain. The learned potential PET-MAD chose each cell's endings and arrangement. Our DFT code then relaxed all but the semiconductor's middle in r²SCAN (PAW, 480 eV). A barrier joins r²SCAN's Fermi level to the bulk's HSE06 band edges through the electrostatic potential in that middle, with spin–orbit coupling in the valence edge. It and the interface energy are means of the cell's two interfaces. The interface energy is against the bulk semiconductor and the strained contact, whose strain energy is the learned potential's, at the chemical potentials given, which are in the middle of any range that is left free, and against the pure element for any added atoms. That with no reservoir has each cell at the potentials that favour it least, of those that the two crystals allow. A relaxation has settled once its forces are under 0.12 eV/Å and the next step promises under 0.03 eV, or once they are under 0.35 eV/Å and two steps have gained under 0.03 eV.", "check_against_measurements": {"summary": "This method failed its comparison with measurements on such contacts. Against published barriers of 12 compound contacts on Si and Ge, half of them sputtered nitrides and most with one reading, it was 0.30 eV off (root mean square). The difference between two contacts was 0.36 eV off, which is worse than the 0.26 eV of predicting none, and had the right sign in only 7 of 18 pairs that differ by 0.2 eV or more. Three of the nitrides, including the worst miss, had an amorphous layer at the interface, which the calculation lacks, but it fails without them too. SiGe and interface energies are unchecked. So these values are this method's, and aren't known to be a real contact's.", "properties": {}}, "notes": ["with one cell, the barrier is that of the arrangement found, and another search could give a different one", "every interface is clean and at 0 K; the search lets the outer 3 to 4 Å of each crystal mix, which for a reactive metal can take up most or all of the contact, as that may be only 11 Å thick", "the search is short and can miss the lowest arrangement, and the barriers have no image lowering or band bending", "the k-mesh is shifted to leave out the zone's centre, so states at a band's very edge aren't sampled; a negative barrier means that the Fermi level lies in the band, and its size is rough", "VASP supplied the band edges' small steps from the k-mesh to the true extrema, and the spin–orbit shift", "SiGe is an ordered crystal, which stands for the alloy with equal parts"], "electron_barrier_eV": 0.86, "hole_barrier_eV": 0.18, "hse06_band_gap_eV": 1.03, "interface_energy_J_per_m2": 0.95, "interface_energy_with_no_reservoir_J_per_m2": 1.0, "values_are": "means over the cells", "cells_without_a_result": 0, "barrier_standard_error_eV": 0.14, "barrier_standard_error_is": "from the 0.14 eV by which such a contact's cells usually scatter", "chemical_potentials_against_the_elements_eV": {"Si": 0.01, "Ge": 0.01, "Pt": -0.4, "Bi": -0.2}, "cells": [{"contact_face": "(110)", "contact_strains_percent": [0.3, 0.3], "area_angstrom2": 65.2, "formula": "Bi28Ge43Pt15Si42", "electron_barrier_eV": 0.86, "hole_barrier_eV": 0.18, "interface_energy_J_per_m2": 0.95, "k_mesh": [4, 4, 1], "largest_force_eV_per_angstrom": 0.068, "relaxation_settled": true, "thickest_mixed_layer_angstrom": 0.0, "contact_atoms": 43, "contact_atoms_over_3.6_angstrom_from_the_semiconductors": 30, "structure_from_the_learned_potential": {"lattice_angstrom": [[3.921, 5.545, 0.0], [-7.841, 5.545, 0.0], [-2.546, 4.646, 44.841]], "species": ["Bi", "Bi", "Bi", "Bi", "Pt", "Pt", "Bi", "Ge", "Bi", "Si", "Ge", "Si", "Ge", "Si", "Ge", "Ge", "Si", "Si", "Ge", "Ge", "Si", "Si", "Ge", "Ge", "Si", "Si", "Ge", "Si", "Ge", "Si", "Ge", "Ge", "Si", "Si", "Si", "Si", "Ge", "Ge", "Ge", "Si", "Si", "Si", "Ge", "Ge", "Ge", "Si", "Si", "Si", "Ge", "Ge", "Ge", "Si", "Si", "Si", "Ge", "Ge", "Ge", "Si", "Si", "Si", "Ge", "Ge", "Ge", "Si", "Si", "Si", "Ge", "Ge", "Ge", "Si", "Si", "Si", "Ge", "Ge", "Ge", "Ge", "Ge", "Si", "Si", "Ge", "Si", "Si", "Ge", "Ge", "Si", "Si", "Ge", "Ge", "Si", "Ge", "Si", "Ge", "Si", "Pt", "Pt", "Pt", "Bi", "Bi", "Bi", "Bi", "Bi", "Bi", "Pt", "Pt", "Bi", "Bi", "Pt", "Bi", "Pt", "Bi", "Bi", "Bi", "Bi", "Pt", "Bi", "Pt", "Bi", "Bi", "Pt", "Bi", "Pt", "Bi", "Bi", "Bi", "Bi", "Pt", "Bi", "Pt"], "cartesian_positions_angstrom": [[3.853, 5.701, -18.333], [-4.656, 6.837, -17.794], [1.547, 6.398, -16.542], [-1.445, 6.552, -17.359], [-3.387, 4.738, -16.376], [1.1, 2.292, -16.358], [-1.992, 9.237, -16.024], [1.888, 4.178, -15.004], [-1.26, 3.37, -15.264], [-3.823, 5.604, -14.177], [-6.009, 6.81, -14.118], [0.137, 5.521, -13.649], [-1.853, 7.05, -13.912], [-4.056, 10.894, -13.737], [2.06, 6.966, -13.333], [-3.913, 4.286, -11.982], [-5.932, 8.186, -11.949], [-1.889, 8.321, -11.855], [0.059, 4.175, -11.658], [-3.944, 9.57, -11.765], [-1.968, 2.922, -11.559], [-3.909, 5.571, -9.928], [-5.908, 6.896, -9.896], [-1.925, 6.954, -9.857], [-3.941, 11.038, -9.837], [0.032, 5.568, -9.735], [1.978, 6.953, -9.706], [-5.886, 8.285, -7.898], [-3.914, 4.186, -7.916], [-1.95, 8.324, -7.876], [0.018, 4.158, -7.804], [-3.928, 9.685, -7.855], [-1.954, 2.795, -7.778], [-3.92, 5.541, -5.912], [-7.838, 5.534, -5.89], [0.002, 5.553, -5.862], [-1.958, 6.94, -5.899], [-5.878, 6.929, -5.903], [1.966, 6.925, -5.854], [-1.96, 8.317, -3.921], [-5.881, 8.317, -3.921], [-1.96, 2.772, -3.921], [-3.921, 4.158, -3.921], [-3.921, 9.703, -3.921], [0.0, 4.158, -3.921], [-3.921, 5.545, -1.96], [0.0, 0.0, -1.96], [0.0, 5.545, -1.96], [-1.96, 6.931, -1.96], [-5.881, 6.931, -1.96], [1.96, 6.931, -1.96], [-1.96, 8.317, 0.0], [-5.881, 8.317, 0.0], [-1.96, 2.772, 0.0], [-3.921, 4.158, 0.0], [-3.921, 9.703, 0.0], [0.0, 4.158, 0.0], [-3.921, 5.545, 1.96], [-7.841, 5.545, 1.96], [0.0, 5.545, 1.96], [-1.96, 6.931, 1.96], [-5.881, 6.931, 1.96], [1.96, 6.931, 1.96], [-1.96, 8.317, 3.921], [1.96, 2.772, 3.921], [-1.96, 2.772, 3.921], [-3.921, 4.158, 3.921], [-3.921, 9.703, 3.921], [0.0, 4.158, 3.921], [-3.936, 5.55, 5.87], [-7.85, 5.539, 5.888], [0.013, 5.539, 5.901], [-1.961, 6.915, 5.875], [-5.896, 6.943, 5.92], [1.968, 6.939, 5.876], [-3.934, 4.136, 7.802], [-3.947, 9.686, 7.84], [-1.936, 2.798, 7.822], [-1.992, 8.315, 7.82], [0.025, 4.184, 7.901], [-5.891, 8.284, 7.946], [-3.951, 5.496, 9.765], [-1.909, 1.4, 9.771], [-2.033, 6.952, 9.778], [-0.013, 5.667, 9.817], [-3.92, 11.007, 9.859], [-5.893, 6.895, 9.948], [-3.979, 3.971, 11.626], [-1.734, 2.889, 11.682], [-3.916, 9.625, 11.882], [-1.982, 8.083, 11.912], [-0.257, 4.779, 12.041], [-6.272, 7.502, 12.35], [-0.516, 0.892, 12.573], [1.859, 4.077, 13.271], [-1.514, 6.48, 13.575], [-4.236, 5.835, 13.61], [1.086, 7.357, 13.978], [-0.282, 4.384, 15.104], [3.759, 5.632, 15.18], [-2.059, 7.946, 16.024], [-5.14, 8.078, 16.095], [-5.42, 5.181, 16.069], [-1.58, 2.308, 16.343], [-3.053, 4.511, 17.331], [0.855, 5.858, 17.512], [2.371, 3.789, 18.581], [-0.071, 2.399, 18.642], [-1.599, 6.589, 18.53], [-6.887, 5.081, 18.526], [-4.023, 7.236, 19.692], [-4.02, 3.064, 19.805], [-1.145, 5.212, 20.996], [-1.57, 2.433, 21.016], [1.901, 5.215, 20.958], [-5.472, 5.161, 20.927], [0.991, 1.831, 21.946], [-2.987, 8.638, 22.194], [-1.574, 6.577, 23.457], [-4.032, 5.227, 23.309], [2.386, 3.785, 23.327], [-3.019, 2.339, 23.445], [-0.089, 4.374, 24.48], [-0.114, 0.348, 24.325], [-5.173, 8.098, 25.833], [-5.528, 5.309, 25.627], [-2.089, 8.099, 25.857], [-1.514, 2.26, 25.91]]}, "structure_relaxed_in_r2scan": {"lattice_angstrom": [[3.921, 5.545, 0.0], [-7.841, 5.545, 0.0], [-2.57, 4.63, 44.894]], "species": ["Bi", "Bi", "Bi", "Bi", "Pt", "Pt", "Bi", "Ge", "Bi", "Si", "Ge", "Si", "Ge", "Si", "Ge", "Ge", "Si", "Si", "Ge", "Ge", "Si", "Si", "Ge", "Ge", "Si", "Si", "Ge", "Si", "Ge", "Si", "Ge", "Ge", "Si", "Si", "Si", "Si", "Ge", "Ge", "Ge", "Si", "Si", "Si", "Ge", "Ge", "Ge", "Si", "Si", "Si", "Ge", "Ge", "Ge", "Si", "Si", "Si", "Ge", "Ge", "Ge", "Si", "Si", "Si", "Ge", "Ge", "Ge", "Si", "Si", "Si", "Ge", "Ge", "Ge", "Si", "Si", "Si", "Ge", "Ge", "Ge", "Ge", "Ge", "Si", "Si", "Ge", "Si", "Si", "Ge", "Ge", "Si", "Si", "Ge", "Ge", "Si", "Ge", "Si", "Ge", "Si", "Pt", "Pt", "Pt", "Bi", "Bi", "Bi", "Bi", "Bi", "Bi", "Pt", "Pt", "Bi", "Bi", "Pt", "Bi", "Pt", "Bi", "Bi", "Bi", "Bi", "Pt", "Bi", "Pt", "Bi", "Bi", "Pt", "Bi", "Pt", "Bi", "Bi", "Bi", "Bi", "Pt", "Bi", "Pt"], "cartesian_positions_angstrom": [[3.879, 5.699, -18.275], [-4.616, 6.847, -17.791], [1.563, 6.4, -16.532], [-1.406, 6.553, -17.315], [-3.368, 4.758, -16.365], [1.146, 2.327, -16.369], [-1.962, 9.214, -15.934], [1.873, 4.182, -14.949], [-1.258, 3.372, -15.253], [-3.842, 5.593, -14.162], [-6.02, 6.816, -14.125], [0.112, 5.522, -13.622], [-1.888, 7.025, -13.86], [-4.073, 10.905, -13.727], [2.029, 6.959, -13.342], [-3.925, 4.285, -11.973], [-5.929, 8.186, -11.93], [-1.901, 8.326, -11.82], [0.045, 4.162, -11.654], [-3.95, 9.58, -11.752], [-1.983, 2.912, -11.554], [-3.917, 5.57, -9.915], [-5.91, 6.894, -9.883], [-1.934, 6.946, -9.842], [-3.944, 11.04, -9.824], [0.018, 5.557, -9.729], [1.966, 6.942, -9.707], [-5.893, 8.29, -7.89], [-3.914, 4.182, -7.91], [-1.952, 8.322, -7.87], [0.009, 4.157, -7.8], [-3.932, 9.686, -7.85], [-1.958, 2.786, -7.782], [-3.919, 5.54, -5.91], [-7.843, 5.532, -5.886], [0.002, 5.551, -5.861], [-1.958, 6.942, -5.896], [-5.881, 6.927, -5.901], [1.964, 6.928, -5.854], [-1.96, 8.317, -3.921], [-5.881, 8.317, -3.921], [-1.96, 2.772, -3.921], [-3.921, 4.158, -3.921], [-3.921, 9.703, -3.921], [0.0, 4.158, -3.921], [-3.921, 5.545, -1.96], [0.0, 0.0, -1.96], [0.0, 5.545, -1.96], [-1.96, 6.931, -1.96], [-5.881, 6.931, -1.96], [1.96, 6.931, -1.96], [-1.96, 8.317, 0.0], [-5.881, 8.317, 0.0], [-1.96, 2.772, 0.0], [-3.921, 4.158, 0.0], [-3.921, 9.703, 0.0], [0.0, 4.158, 0.0], [-3.921, 5.545, 1.96], [-7.841, 5.545, 1.96], [0.0, 5.545, 1.96], [-1.96, 6.931, 1.96], [-5.881, 6.931, 1.96], [1.96, 6.931, 1.96], [-1.96, 8.317, 3.921], [1.96, 2.772, 3.921], [-1.96, 2.772, 3.921], [-3.921, 4.158, 3.921], [-3.921, 9.703, 3.921], [0.0, 4.158, 3.921], [-3.933, 5.547, 5.865], [-7.846, 5.539, 5.878], [0.013, 5.541, 5.895], [-1.96, 6.915, 5.872], [-5.891, 6.94, 5.91], [1.97, 6.935, 5.864], [-3.935, 4.134, 7.791], [-3.939, 9.68, 7.82], [-1.938, 2.805, 7.79], [-1.984, 8.309, 7.815], [0.024, 4.185, 7.89], [-5.886, 8.293, 7.915], [-3.936, 5.49, 9.744], [-1.909, 1.409, 9.72], [-2.028, 6.95, 9.78], [-0.004, 5.655, 9.813], [-3.911, 11.031, 9.808], [-5.872, 6.902, 9.915], [-3.963, 3.943, 11.587], [-1.745, 2.875, 11.637], [-3.918, 9.703, 11.882], [-1.993, 8.093, 11.911], [-0.297, 4.778, 12.036], [-6.16, 7.512, 12.314], [-0.424, 0.972, 12.606], [1.851, 4.104, 13.268], [-1.554, 6.478, 13.578], [-4.243, 5.798, 13.606], [1.092, 7.262, 13.923], [-0.322, 4.396, 15.08], [3.785, 5.629, 15.16], [-2.076, 7.948, 16.001], [-5.151, 8.139, 16.091], [-5.425, 5.193, 16.068], [-1.586, 2.289, 16.311], [-3.066, 4.495, 17.331], [0.837, 5.852, 17.494], [2.357, 3.81, 18.585], [-0.09, 2.384, 18.625], [-1.619, 6.601, 18.521], [-6.859, 5.091, 18.553], [-4.045, 7.254, 19.699], [-4.036, 3.069, 19.808], [-1.133, 5.231, 20.974], [-1.569, 2.437, 21.008], [1.913, 5.207, 20.977], [-5.475, 5.182, 20.974], [0.959, 1.828, 22.015], [-2.995, 8.641, 22.202], [-1.561, 6.587, 23.422], [-4.024, 5.232, 23.342], [2.379, 3.797, 23.375], [-3.009, 2.353, 23.419], [-0.115, 4.381, 24.521], [-0.096, 0.331, 24.42], [-5.121, 8.105, 25.863], [-5.494, 5.312, 25.669], [-2.042, 8.096, 25.874], [-1.573, 2.251, 25.852]]}}], "notes_on_the_results": {"notes": ["the search could add or remove atoms at the chemical potentials given, as if from a reservoir, and the interface energy includes what that gained; had the two crystals been their only source, with pure elements left over, the same cells would give 1.00 J/m², or less if those elements reacted in turn"]}, "run_times": ["structure search with the learned potential PET-MAD (128 atoms): 738 s on 16 vCPUs (AMD EPYC).", "r²SCAN relaxation in our DFT code (128 atoms): 105 s on 16 vCPUs (AMD EPYC).", "r²SCAN single point in our DFT code (128 atoms): 825 s on 16 vCPUs (AMD EPYC)."]}